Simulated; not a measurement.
{"formula": "Y2TiO5", "space_group": "Pnma", "property": "quasiparticle band gap", "method": {"name": "G₀W₀ from r²SCAN with the DFT code's correction for the incomplete basis, without phonons or spin–orbit coupling, but for the values that name the coupling", "program": "The DFT code, with the basis correction from", "known_error": "In our tests on 28 compounds of Ti, V or Cr, G₀W₀ from r²SCAN with the basis correction and the self-energy's diagonal alone missed 9 measured band gaps by 0.3 eV on average (by 6% in the median) and by 0.9 at worst, and was too wide in 7 and too narrow in 2. It lay from 0.27 eV below to 2.61 eV above the 19 measured optical gaps, which excitons can lower, and differed from them by 32% in the median. Spin–orbit coupling was included in 24 of those tests."}, "notes": ["For the gap with spin–orbit coupling, each band edge is moved as the coupling moves it in r²SCAN.", "Excitons absorb light below this gap: by some tens of meV in a covalent semiconductor, by up to several tenths of an eV in an oxide, and by 1 to 4 eV where molecular ions or separate groups, such as NO₂⁻ or VO₄³⁻, hold them.", "Coordinates of k are in the reciprocal axes of the conventional cell."], "values": {"band_gap_eV": 5.59, "gap_type": "indirect", "valence_top_at": "near k = (0, 0.38, 0)", "conduction_bottom_at": "Γ", "least_direct_gap_eV": 5.76, "least_direct_gap_at": "Γ", "numerical_error_eV": 0.25, "quasiparticle_weight_at_valence_top": 0.76, "quasiparticle_weight_at_conduction_bottom": 0.75, "gap_between_the_same_states_in_r²SCAN_eV": 3.86, "gap_between_the_same_states_with_bare_exchange_eV": 16.8, "band_gap_with_spin_orbit_eV": 5.59, "least_direct_gap_with_spin_orbit_eV": 5.76}, "structure": {"cell": {"a": 10.34, "b": 3.687, "c": 11.242}, "sites": [["Y", "4c", 0.1158, 0.25, 0.2232], ["Y", "4c", 0.1363, 0.25, 0.5563], ["Ti", "4c", 0.1735, 0.25, 0.8809], ["O", "4c", 0.0063, 0.25, 0.846], ["O", "4c", 0.2248, 0.25, 0.0429], ["O", "4c", 0.256, 0.25, 0.7299], ["O", "4c", 0.2653, 0.25, 0.3836], ["O", "4c", 0.4944, 0.25, 0.1052]], "relaxed_in": "r²SCAN", "starting_structure": "a calculated one from the Materials Project"}, "ground_state": {"method": "r²SCAN", "program": "dft", "energy_above_hull_meV_per_atom": 0, "band_gap_eV": 3.86, "magnetic_order": "none"}, "notes_on_the_results": {"notes": ["On 12 k-points, with the screening and the empty bands cut off at 100 eV, G₀W₀'s gap is an unconverged 5.65 eV between the final edge states. Extrapolating the mesh, from 6 and 12 points, changes that by −0.01 eV. The DFT code's own correction for the incomplete basis, taken from two further runs on that finer mesh, one without it and one with it and with the program's own choice of bands and screening cutoff, changes it by −0.05 eV. An edge lies between the mesh's points, where the correction is interpolated. The numerical error is about ±0.25 eV, mostly from the basis. The basis's share of that error isn't measured for this crystal, but is taken as 40% of the correction, and at least 0.25 eV.", "The compact d levels of Ti converge very slowly with the basis in GW, so where they form a band edge, the gap rests on the DFT code's correction for that basis, and may be off by a few tenths of an eV. Its accuracy isn't established for Ti, where the error may be larger.", "Spin–orbit coupling changes r²SCAN's gap by under 0.02 eV.", "As is usual, this G₀W₀ takes only the self-energy's diagonal, and linearises the quasiparticle equation. The weights Z are from the runs without the basis correction.", "The DFT code gives the quasiparticle levels and their correction for the basis, and our own scripts extrapolate them in k-points and interpolate them onto a denser mesh of k-points."]}, "run_times": {"this_property": ["G₀W₀@r²SCAN quasiparticle energies with their ground state (32 atoms, 6 k-points, 1,101 bands, 100 eV screening cutoff): 2.1 min on 4 vCPUs (AMD EPYC).", "G₀W₀@r²SCAN quasiparticle energies with their ground state (32 atoms, 12 k-points, 1,101 bands, 100 eV screening cutoff): 1.7 min on 16 vCPUs (AMD EPYC).", "r²SCAN single point with band energies, 2 runs (32 atoms, 24 k-points): 15 s (bands at 2 k-points) and 23 s (bands at 5 k-points) on 4 vCPUs (AMD EPYC).", "G₀W₀@r²SCAN quasiparticle energies without the basis correction, with their ground state (32 atoms, 12 k-points, 1,101 bands, 100 eV screening cutoff): 3.1 min on 4 vCPUs (Intel Xeon).", "G₀W₀@r²SCAN quasiparticle energies with the basis correction, with their ground state (32 atoms, 12 k-points, 782 bands, 101 eV screening cutoff): 3.2 min on 4 vCPUs (Intel Xeon).", "r²SCAN+SOC single point with band energies (32 atoms, 24 k-points, with a search for the band edges over many further k-points): 45 s on 16 vCPUs (AMD EPYC).", "Together these used 76 vCPU-minutes."]}}